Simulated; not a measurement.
{"series": "β-Hydride elimination from OiPr in Ti(OiPr)Z3, in the gas", "what_changes": "the ligand Z, which stays", "about": "These values are gathered from the members' own records, and the series may have further members that aren't given here. A pair of members is compared in the methods that have both. The methods disagree on it if two put it in opposite orders, each by more than any stated margin, and it's otherwise too close to tell if one is within that margin. Signs are counted likewise. A percentage is null where the mean size is within the margin. Agreement between methods doesn't show that they're right.", "quantities": [{"quantity": "the reaction's enthalpy at 298 K, in kJ/mol", "methods_and_checks": ["Single points, in Gaussian bases, on PBE0-D3(BJ) structures, with shared vibrational and spin–orbit terms. CCSD(T) is in a triple-zeta basis, with MP2's correction to quadruple zeta. A member may never have been made. The check that follows covers only the members that are marked as within it. On 16 measured enthalpies of reductive elimination (of H2, CH4, SiH4 or a halogen, mostly from groups 13 and 14), ωB97M-V is off by a mean of 11 kJ/mol (3.7%), and passes the marks that were set beforehand."], "members": [{"member": "TiCl3(OiPr) (Z = Cl)", "note": "In PBE0-D3(BJ), the saddle keeps 1 stray imaginary mode, of up to 57i cm⁻¹, which pushing the atoms that way didn't remove.", "ωB97M-V": 233.7, "PBE0-D3(BJ)": 248.7, "r²SCAN-D4": 253.4, "ωB97M(2)": 252.7, "CCSD(T)": 251.7}, {"member": "Ti(NMe2)3(OiPr) (Z = NMe2, dimethylamido)", "ωB97M-V": 205.6, "PBE0-D3(BJ)": 215.4, "r²SCAN-D4": 215.4, "ωB97M(2)": 213.4, "CCSD(T)": 218.4}, {"member": "Ti(OMe)3(OiPr) (Z = OMe, methoxo)", "ωB97M-V": 190.6, "PBE0-D3(BJ)": 202.0, "r²SCAN-D4": 205.6, "ωB97M(2)": 198.9, "CCSD(T)": 203.1}, {"member": "Ti(OiPr)4 (Z = OiPr, isopropoxo)", "ωB97M-V": 193.9, "PBE0-D3(BJ)": 204.1, "r²SCAN-D4": 206.2, "ωB97M(2)": 201.1}], "agreement": {"margin": 4.0, "all methods": {"on_each_member's_sign": {"agree": 4, "disagree": 0}, "on_each_pair's_order": {"agree": 5, "disagree": 0, "too_close_to_tell": 1}}, "PBE0-D3(BJ) against ωB97M-V": {"on_each_member's_sign": {"agree": 4, "disagree": 0}, "on_each_pair's_order": {"agree": 5, "disagree": 0, "too_close_to_tell": 1}, "mean_difference": 11.6, "mean_absolute_difference_as_percent_of_the_mean_size": 5.6, "mean_absolute_difference_in_changes_between_members_as_percent_of_their_mean_size": 11.9}, "r²SCAN-D4 against ωB97M-V": {"on_each_member's_sign": {"agree": 4, "disagree": 0}, "on_each_pair's_order": {"agree": 5, "disagree": 0, "too_close_to_tell": 1}, "mean_difference": 14.2, "mean_absolute_difference_as_percent_of_the_mean_size": 6.9, "mean_absolute_difference_in_changes_between_members_as_percent_of_their_mean_size": 23.0}, "ωB97M(2) against ωB97M-V": {"on_each_member's_sign": {"agree": 4, "disagree": 0}, "on_each_pair's_order": {"agree": 5, "disagree": 0, "too_close_to_tell": 1}, "mean_difference": 10.6, "mean_absolute_difference_as_percent_of_the_mean_size": 5.1, "mean_absolute_difference_in_changes_between_members_as_percent_of_their_mean_size": 25.5}, "CCSD(T) against ωB97M-V": {"on_each_member's_sign": {"agree": 3, "disagree": 0}, "on_each_pair's_order": {"agree": 3, "disagree": 0}, "mean_difference": 14.4, "mean_absolute_difference_as_percent_of_the_mean_size": 6.9, "mean_absolute_difference_in_changes_between_members_as_percent_of_their_mean_size": 12.8}}}, {"quantity": "the saddle point's enthalpy over the separate reactants at 298 K, in kJ/mol", "methods_and_checks": ["Single points, in Gaussian bases, on PBE0-D3(BJ) structures, with shared vibrational and spin–orbit terms. CCSD(T) is in a triple-zeta basis, with MP2's correction to quadruple zeta. A member may never have been made. The check that follows covers only the members that are marked as within it. A check on 9 measured activation energies (of β-hydride elimination from alkyls of B, Al and Ga, and of the decay of SiH4, Si2H6 and GeH4) missed its marks, as only 5 gave a saddle in PBE0. With ωB97M-V added for such saddles, 9 of the same cases give one, and ωB97M-V is off by a mean of 10 kJ/mol (6.3%), and most on Si2H6, whose saddle lies under its products. Its changes between like molecules are 83% off, and too few are clear for a verdict."], "members": [{"member": "TiCl3(OiPr) (Z = Cl)", "note": "In enthalpy the saddle lies below the separate products, so parting those takes more than this barrier. In PBE0-D3(BJ), the saddle keeps 1 stray imaginary mode, of up to 57i cm⁻¹, which pushing the atoms that way didn't remove.", "ωB97M-V": 195.4, "PBE0-D3(BJ)": 206.8, "r²SCAN-D4": 206.5, "ωB97M(2)": 212.1, "CCSD(T)": 210.9}, {"member": "Ti(OMe)3(OiPr) (Z = OMe, methoxo)", "note": "In enthalpy the saddle lies below the separate products, so parting those takes more than this barrier.", "ωB97M-V": 179.9, "PBE0-D3(BJ)": 190.7, "r²SCAN-D4": 183.3, "ωB97M(2)": 186.6, "CCSD(T)": 188.7}, {"member": "Ti(OiPr)4 (Z = OiPr, isopropoxo)", "note": "In enthalpy the saddle lies below the separate products, so parting those takes more than this barrier.", "ωB97M-V": 184.9, "PBE0-D3(BJ)": 196.0, "r²SCAN-D4": 187.9, "ωB97M(2)": 190.2}], "agreement": {"margin": 4.0, "all methods": {"on_each_member's_sign": {"agree": 3, "disagree": 0}, "on_each_pair's_order": {"agree": 2, "disagree": 0, "too_close_to_tell": 1}}, "PBE0-D3(BJ) against ωB97M-V": {"on_each_member's_sign": {"agree": 3, "disagree": 0}, "on_each_pair's_order": {"agree": 3, "disagree": 0}, "mean_difference": 11.1, "mean_absolute_difference_as_percent_of_the_mean_size": 5.9, "mean_absolute_difference_in_changes_between_members_as_percent_of_their_mean_size": 3.9}, "r²SCAN-D4 against ωB97M-V": {"on_each_member's_sign": {"agree": 3, "disagree": 0}, "on_each_pair's_order": {"agree": 3, "disagree": 0}, "mean_difference": 5.83, "mean_absolute_difference_as_percent_of_the_mean_size": 3.1, "mean_absolute_difference_in_changes_between_members_as_percent_of_their_mean_size": 52.3}, "ωB97M(2) against ωB97M-V": {"on_each_member's_sign": {"agree": 3, "disagree": 0}, "on_each_pair's_order": {"agree": 2, "disagree": 0, "too_close_to_tell": 1}, "mean_difference": 9.57, "mean_absolute_difference_as_percent_of_the_mean_size": 5.1, "mean_absolute_difference_in_changes_between_members_as_percent_of_their_mean_size": 73.5}, "CCSD(T) against ωB97M-V": {"on_each_member's_sign": {"agree": 2, "disagree": 0}, "on_each_pair's_order": {"agree": 1, "disagree": 0}, "mean_difference": 12.1, "mean_absolute_difference_as_percent_of_the_mean_size": 6.5, "mean_absolute_difference_in_changes_between_members_as_percent_of_their_mean_size": 43.2}}}]}